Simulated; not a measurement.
{"formula": "GaAlP2", "space_group": "P-4m2", "property": "a calculation that gave no result", "of": {"calculation": "a search for hops in a learned potential", "settings": {"ion": "P", "by": "vacancy"}}, "method": {"name": "a search for hops in a learned potential, for the crystal as relaxed in r²SCAN", "program": "UPET 0.3.1, and the DFT code"}, "notes": ["The remaining notes are on the crystal's structure and ground state.", "The gap in r²SCAN is typically 20 to 30% too narrow, by our tests."], "structure": {"cell": {"a": 3.867, "c": 5.464}, "sites": [["Ga", "1a", 0, 0, 0], ["Al", "1c", 0.5, 0.5, 0.5], ["P", "2g", 0, 0.5, 0.2501]], "relaxed_in": "r²SCAN", "starting_structure": "a calculated one from the Materials Project"}, "ground_state": {"method": "r²SCAN", "program": "dft", "energy_above_hull_meV_per_atom": 4, "magnetic_order": "none"}, "notes_on_the_results": {"notes": ["No barrier is given for P by vacancies, since the search in the learned potential failed to reach the saddle of a hop that may decide the barrier, and a second search, in PET-OMat, gave no sound path either. So DFT had no sound path to calculate. The search ran in the learned potential PET-MAD, in a supercell of 64 atoms that repeats every 10.9 Å, with the crystal's lattice held. The vacancy and its saddles were then relaxed again in a cell of 320 atoms (20.5 Å), whose energies are given. The potential has no notion of charge. Energies are counted from the vacancy's lowest form. The lowest hops are one of 3.87 Å along ⟨111⟩, with its saddle at 2.65 eV (3.27 in the smaller cell); one of 3.87 Å along a, at 2.65 eV; another of 3.87 Å along a, at 3.33 eV; one of 5.47 Å along ⟨110⟩, at 6.00 eV; one of 5.46 Å along c, at 6.10 eV. Of 6 candidate hops, 5 were followed to a saddle. As the potential relaxes them, without DFT, the hops that it followed to a saddle cross the crystal in the ab plane at 2.65 eV, which fails a check and may be far off. That figure doesn't count as a value. Halfway along, and roughly relaxed by the potential in the smaller cell, one hop whose saddle wasn't reached lies at 2.95 eV. The search broke down there, so that is no result. Its band had its highest image at 2.36 eV when given up, which is no result either. The search was then repeated with PET-OMat as the potential. As the potential relaxes them, without DFT, the hops that it followed to a saddle cross the crystal along a, or along a like direction in a separate row at 2.39 eV, which is at best an upper limit. That figure doesn't count as a value. Halfway along, and roughly relaxed by the potential in the smaller cell, one hop whose saddle wasn't reached lies at 2.61 eV. The search broke down there, so that is no result. Its band had its highest image at 2.26 eV when given up, which is no result either. Every barrier, place, length and energy here, but the perfect crystal's, comes from structures that the learned potential relaxed and DFT didn't. Fixed settings of the search for hops, unless a run says otherwise: BFGS relaxes the defect's forms to 0.015 eV/Å or for 150 steps, whichever comes first. Each hop is first relaxed halfway along, in up to 5 of the roomiest ways past the atoms in between. Only hops that may bear on a barrier, and a few more, get a band, by one of those ways. Another way gets one only if its middle lies below that band's top, so a lower way can be missed. A band starts with 5 to 9 images between its ends, and has springs of 1 eV/Å² and the improved tangent. FIRE moves it to 0.3 eV/Å or for 25 steps, and then, with its top image climbing and looser limits for the others, to 0.04 eV/Å or for 80 steps. A band that passes a resting place is split there. A top image that hasn't settled is then moved on its own, by BFGS. A hop is given up if its ends relax to other places, if over 0.12 eV/Å is left on its top image, or if an atom jumps over 2.2 Å between images. In a larger cell BFGS relaxes each form and saddle to 0.01 eV/Å or for 110 steps, with a saddle kept from moving along its band. Any band still running 120 minutes into the search is stopped, and so is any relaxation at 180 minutes. Within one search, any second potential only recalculates the energies, with no atom moved, and its figures aren't given here."]}, "run_times": {"this_calculation": ["The learned potential PET-MAD, relaxations and nudged elastic bands for a vacancy's hops, then single points of the smaller cell in PET-OMat (63 atoms, at least 5 paths, minima and saddles relaxed again with 319 atoms): 5.6 min on 16 vCPUs (Intel Xeon).", "The learned potential PET-OMat, relaxations and nudged elastic bands for a vacancy's hops, then single points of the smaller cell in PET-MAD (63 atoms, at least 5 paths, minima and saddles relaxed again with 319 atoms): 4.4 min on 16 vCPUs (AMD EPYC).", "Together these used 2.7 vCPU-hours."]}}